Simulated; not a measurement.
{"title": "Ligand's substitution by a radical, on hydroxylated α-Al₂O₃(0001), with 15.3 bridging OH per nm²: first AlEt₃ monomer binds at O–H and loses Et as C₂H₆; and in this step the radical OH replaces the grafted group's Et, which leaves as a radical", "sort": "ligand's substitution by a radical", "process": "Steps of this sort occur in a plasma's half-cycle of atomic layer deposition. These molecules and this surface are one of many combinations that were calculated for comparison, and need not be a working process.", "equation": "O–AlEt₂* + OH → O–AlEt(OH)* + Et", "notation": "A star marks what is bound to the surface. The atoms before a grafted atom count the surface's hydrogens that its ligands have taken, and it may be bonded to more. Et is ethyl.", "surface": "hydroxylated α-Al₂O₃(0001), with 15.3 bridging OH per nm², carrying the product of O–H* + AlEt₃ → O–AlEt₂* + C₂H₆. Its Al atom is bonded to one O and one OH of the face's own", "molecules": ["AlEt₃, triethylaluminium", "OH, hydroxyl radical"], "series": [{"series": "on several surfaces: first AlEt₃ monomer binds at X–H and loses Et as C₂H₆; and in this step the radical OH replaces the grafted group's Et, which leaves as a radical", "what_changes": "the surface", "here": "hydroxylated α-Al₂O₃(0001), with 15.3 bridging OH per nm²"}, {"series": "on hydroxylated α-Al₂O₃(0001), with 15.3 bridging OH per nm²: first AlL₃ binds at O–H and loses L as HL; and in this step the radical OH replaces the grafted group's L, which leaves as a radical", "what_changes": "the ligand L", "here": "Et"}, {"series": "on hydroxylated α-Al₂O₃(0001), with 15.3 bridging OH per nm²: first AlEt₃ monomer binds at O–H and loses Et as C₂H₆; and in this step the radical R replaces the grafted group's Et, which leaves as a radical", "what_changes": "the radical R", "here": "OH"}], "method": {"slab": "The slab was cut from the bulk crystal, with 4 Al–O₃–Al layers, of which the lowest is held. Each outer Al was replaced by three H. Its back is bare and relaxed. The cell has r²SCAN+rVV10's own lattice constants. For this record DFT relaxed all but the 35 held atoms of the slab's 168 (Al₅₀C₄H₃₀O₈₄), in a periodic cell of 12.58 by 12.58 Å at 120° (1.37 nm²) that is 25 Å high.", "dft": "Plane-wave PAW DFT in our DFT code, with a cutoff of 540 eV (around which the plane waves fade out), the Γ point alone, Gaussian smearing of 0.01 eV and a dipole correction. Each gas is one molecule in a box, at the same cutoff. Structures were converged on r²SCAN+rVV10's own forces, to 0.03 eV/Å unless a doubt says otherwise, by our optimiser, in which a learned potential only chooses the next point. Each energy is then a single point with a search for lower electronic states, magnetic ones included. The values in HSE06-D3(BJ), rev-vdW-DF2, RPBE and ωB97M-V are such single points on r²SCAN+rVV10's structures, and not those methods' own minima or saddles. RPBE has no dispersion term, so can put a state that dispersion binds, as it does a large adsorbed molecule, far too high.", "search": "Paths were searched with the potential PET-MAD (PET-MAD-S 1.6, learned from r²SCAN without spin), with D3(BJ) added. From 2 choices of reacting atoms it relaxed 224 poses with the bonds half made, tried to climb from 33 of them to saddles, and drove the bonds from 52 other starts, and found 8 paths, repeats included. 2 of the lowest paths were then tried in DFT. A path, or another reaction altogether, may exist.", "zero_point_terms": "They are harmonic, from the vibrations of 16 atoms at and around the reacting bonds, with all the others held. Each is for r²SCAN+rVV10's own states, and needn't suit a method whose value is between others.", "warnings": "The optimiser's points go through the program's interface for dynamics, which can warn of a trajectory's energy whenever the search jumps to an unrelated structure. A real change of electronic state at a given structure shows against its single point, and is then listed as a doubt."}, "known_errors": ["This sort of step hasn't been checked against measurements. Where 17 of our saddles' energies from the gas were set against experiments, mostly for small molecules on silicon and metals, r²SCAN+rVV10 was off by 0.38 eV on average (70% of their mean size), and too low in 16. On the same structures the error was 0.30 eV (55%) in rev-vdW-DF2, 0.28 eV (51%) in RPBE.", "In 97 random steps of this kind, searched with one potential, a second search with twice the tries found a path more than 0.1 eV lower, or one with no barrier, in 16, where barriers averaged 0.9 eV. Three slower ones hadn't ended, and neither search can find a mechanism that wasn't among its routes.", "On our structures, mostly of non-metals, VASP's single points repeated 133 of r²SCAN+rVV10's barriers to 0.008 eV on average (1% of their mean size), and 159 reaction energies to 0.012 eV (1%). A finer k-mesh moved such values by under 0.01 eV on average (under 1%), and by 0.17 eV at most.", "Energies are electronic ones, extrapolated to no smearing, with no zero-point, thermal or entropy terms and no spin–orbit coupling. They hold for this slab and coverage, and the slab's size wasn't varied for this case."], "doubts": ["Some of these results are doubtful; see the notes after them."], "reacting_bonds": {"where_the_product's_search_began": "at the grafted Al", "bonds_to_form": ["Al154–O169"], "bonds_to_break": ["Al154–C156"]}, "outcome": "No path for this step was found, so the barrier is unknown. One search ended thus: “The search hadn't ended after 540 DFT calculations.” The product is the lowest that a separate search with the potential found, relaxed by DFT.", "values": [{"quantity": "barrier", "definition": "No path was found.", "eV": null}, {"quantity": "adsorption energy, with the surface already a radical", "definition": "The energy of the adsorbed complex less that of the reactants apart. In that state the surface already has unpaired spins, so the gas isn't merely adsorbed. Only places near the reacting sites were searched.", "eV": {"r²SCAN+rVV10": -2.27, "HSE06-D3(BJ)": -1.96, "rev-vdW-DF2": -2.27, "RPBE": -1.81, "ωB97M-V": -2.06}, "agreement": "The slab's 4 methods with dispersion agree on the sign, and span 0.31 eV, or 14% of r²SCAN+rVV10's value. RPBE, without dispersion, has the same sign as r²SCAN+rVV10.", "zero_point_term_to_add_eV": {"r²SCAN+rVV10": 0.1}}, {"quantity": "reaction energy", "definition": "The energy of the products apart less that of the reactants apart. It's negative where the step releases energy.", "eV": {"r²SCAN+rVV10": -2.62, "HSE06-D3(BJ)": -2.41, "rev-vdW-DF2": -2.59, "RPBE": -2.66, "ωB97M-V": -2.45}, "agreement": "The slab's 4 methods with dispersion agree on the sign, and span 0.21 eV, or 8% of r²SCAN+rVV10's value. RPBE, without dispersion, has the same sign as r²SCAN+rVV10.", "zero_point_term_to_add_eV": {"r²SCAN+rVV10": -0.01}}], "states": {"about": "All of these are r²SCAN+rVV10's, unless a key names another method. An atom's number is its place in the cell, and a bonded neighbour is any atom within about 1.3 times the sum of the covalent radii, which at a saddle can be a mere contact. Energies count from the surface before the step, with any arriving gas far away. Stiff vibrations are the harmonic ones above 1300 cm⁻¹, of the atoms around the reacting bonds alone. Atoms' moments are Hirshfeld's. A slab's gap and edges are those of the whole thin slab at its k-points, surface states and underside included, so they aren't the material's own. Where a molecule has no bound empty level, its LUMO is a state of its box. The dipole is the whole cell's, and is positive where its positive end is on top.", "in_order": [{"state": "the surface before the step", "is": "a minimum", "lengths_Å": {"Al154–C156": 2.01}, "bonded_neighbours_Å": {"Al154": "O114 1.78, O128 1.89, C163 2.00, C156 2.01", "C156": "H161 1.10, H160 1.10, C155 1.54, Al154 2.01"}, "bader_charges_e": {"Al154": 2.47, "C156": -0.65}, "gap_eV": {"r²SCAN+rVV10": 4.56, "HSE06-D3(BJ)": 5.11}, "band_edges_from_the_vacuum_eV": {"r²SCAN+rVV10": {"highest_filled": -5.44, "lowest_empty": -0.88}, "HSE06-D3(BJ)": {"highest_filled": -6.03, "lowest_empty": -0.92}}, "dipole_e_Å": 0.39}, {"state": "the arriving gas", "is": "a molecule of HO", "stiff_vibrations_per_cm": [3717], "bonded_neighbours_Å": {"O169": "H170 0.97"}, "bader_charges_e": {"O169": -0.56}, "moments_muB": {"molecule": 1.0, "O169": 0.96}, "homo_lumo_gap_eV": {"r²SCAN+rVV10": 2.34, "HSE06-D3(BJ)": 4.1}}, {"state": "the adsorbed complex", "is": "a minimum off the path, the lowest that was found with the gas whole, which may lie at another site", "energy_eV": -2.27, "lengths_Å": {"O169–Al154": 1.75, "H170–Al154": 2.37}, "bonded_neighbours_Å": {"Al154": "O114 1.71, O169 1.75, C156 1.99, C163 2.34", "O169": "H170 0.96, Al154 1.75", "H170": "O169 0.96"}, "bader_charges_e": {"Al154": 2.47, "O169": -1.41, "H170": 0.57, "sum over the atoms from the gas": -0.84}, "moments_muB": {"cell": 1.0, "C163": 0.56}, "gap_eV": {"r²SCAN+rVV10": 1.85, "HSE06-D3(BJ)": 2.79}, "dipole_e_Å": 1.09, "other_bonds_since_the_reactants": "O128–Al154 parted"}, {"state": "the surface after the step", "is": "a minimum", "lengths_Å": {"Al154–O169": 1.76}, "stiff_vibrations_per_cm": [1465, 2966, 2996, 3234, 3915], "bonded_neighbours_Å": {"Al154": "O169 1.76, O114 1.77, O128 1.86, C163 1.98", "O169": "H170 0.96, Al154 1.76"}, "bader_charges_e": {"Al154": 2.52, "O169": -1.41}, "gap_eV": {"r²SCAN+rVV10": 5.01, "HSE06-D3(BJ)": 5.6}, "band_edges_from_the_vacuum_eV": {"r²SCAN+rVV10": {"highest_filled": -5.76, "lowest_empty": -0.75}, "HSE06-D3(BJ)": {"highest_filled": -6.41, "lowest_empty": -0.81}}, "dipole_e_Å": 0.55}, {"state": "the leaving gas", "is": "a molecule of C₂H₅", "bonded_neighbours_Å": {"C156": "H161 1.08, H160 1.08, C155 1.48"}, "bader_charges_e": {"C156": -0.07}, "moments_muB": {"molecule": 1.0, "C156": 0.74}, "homo_lumo_gap_eV": {"r²SCAN+rVV10": 3.42, "HSE06-D3(BJ)": 4.01}}]}, "structures": {"about": "Positions in Å of the reacting groups and the atoms that hold them, with the vacuum along +z. The slab is periodic in its plane, so two bonded atoms may be printed a cell apart. The minima and saddles are r²SCAN+rVV10's.", "the surface before the step": "O114 1.69 6.56 12.68; O128 3.33 4.62 12.83; Al154 2.44 5.73 14.06; C155 1.54 3.40 15.73; C156 1.14 4.82 15.31; H157 2.61 3.33 15.95; H158 1.01 3.05 16.62; H159 1.33 2.68 14.93; H160 0.07 4.84 15.07; H161 1.22 5.48 16.18; C163 3.76 6.54 15.32", "the surface after the step": "O114 1.68 6.55 12.67; O128 3.40 4.64 12.84; Al154 2.49 5.75 14.03; C163 3.51 6.77 15.39; O169 1.46 4.61 14.88; H170 1.07 4.85 15.72"}, "notes_on_the_results": {"doubts": ["In the adsorbed complex the surface's own atoms have moments of 0.9 μB in all, where they had almost none. So an electron has already passed, or a bond has opened, and any value that counts from that state isn't from the unreacted gas.", "One of the potential's lowest adsorbed complexes reacted as DFT relaxed it, by this step or another, so there may be a way with no barrier, or a deeper well before the saddle."]}, "run_times": ["search for the lowest product with the learned potential PET-MAD and D3(BJ), 2 runs (170 to 176 atoms): 635 to 671 s each on 16 vCPUs (AMD EPYC).", "first guesses at the step's saddles with the learned potential PET-MAD and D3(BJ) (176 atoms): 624 s on 16 vCPUs (AMD EPYC).", "relaxations with a learned potential, and not DFT (168 atoms): 51 s on one shared H100.", "checks of the proposed structures with the learned potential PET-MAD and D3(BJ) (176 atoms): 42 s on 8 vCPUs (AMD EPYC).", "r²SCAN+rVV10 relaxation in our DFT code, with the learned potential PET-MAD choosing the steps, 16 runs (154 to 170 atoms): 35 to 1,122 s each on 16 vCPUs (AMD EPYC, Intel Xeon).", "r²SCAN+rVV10 single point in our DFT code, with a search for lower electronic states, 16 runs (154 to 170 atoms): 39 to 262 s each on 16 vCPUs (AMD EPYC, AMD EPYC 9755, Intel Xeon, Intel Xeon Platinum 8259CL).", "r²SCAN+rVV10 relaxation of a molecule in our DFT code, with the learned potential PET-MAD choosing the steps, 3 runs (2 to 22 atoms): 30 to 65 s each on 8 vCPUs (AMD EPYC).", "r²SCAN+rVV10 single point of a molecule in our DFT code, with a search for lower electronic states, 3 runs (2 to 22 atoms): 20 to 118 s each on 8 vCPUs (AMD EPYC, Intel Xeon).", "search for the step's paths with the learned potential PET-MAD and D3(BJ) (170 atoms): 14,930 s on 16 vCPUs (AMD EPYC).", "r²SCAN+rVV10 search for saddles and their ends in our DFT code, with the learned potential PET-MAD choosing the steps, 2 runs (170 atoms): 17,979 to 18,116 s each on 16 vCPUs (AMD EPYC, Intel Xeon).", "rev-vdW-DF2 single point of a molecule in our DFT code, with a search for lower electronic states, 2 runs (2 to 7 atoms): 20 to 210 s each on 8 vCPUs (AMD EPYC, Intel Xeon).", "RPBE single point of a molecule in our DFT code, with a search for lower electronic states, 2 runs (2 to 7 atoms): 9 to 186 s each on 8 vCPUs (AMD EPYC, Intel Xeon).", "HSE06-D3(BJ) single point of a molecule in our DFT code, with a search for lower electronic states, 2 runs (2 to 7 atoms): 11 to 19 s each on 8 vCPUs (AMD EPYC).", "ωB97M-V single point of a molecule in our DFT code, with a search for lower electronic states, 2 runs (2 to 7 atoms): 33 to 231 s each on 8 vCPUs (AMD EPYC, Intel Xeon).", "rev-vdW-DF2 single point in our DFT code, with a search for lower electronic states, 5 runs (163 to 170 atoms): 39 to 166 s each on 16 vCPUs (AMD EPYC, Intel Xeon, Intel Xeon Platinum 8259CL).", "RPBE single point in our DFT code, with a search for lower electronic states, 5 runs (163 to 170 atoms): 28 to 70 s each on 16 vCPUs (AMD EPYC, Intel Xeon).", "HSE06-D3(BJ) single point in our DFT code, with a search for lower electronic states (168 atoms): 19 s on one H200.", "ωB97M-V single point in our DFT code, with a search for lower electronic states (168 atoms): 27 s on one H200.", "HSE06-D3(BJ) single point in our DFT code, with a search for lower electronic states, 4 runs (163 to 170 atoms): 15 to 19 s each on one H100.", "ωB97M-V single point in our DFT code, with a search for lower electronic states, 4 runs (163 to 170 atoms): 21 to 28 s each on one H100.", "r²SCAN+rVV10 force constants by finite differences in our DFT code, 5 runs (163 to 170 atoms): 347 to 2,990 s each on 16 vCPUs (AMD EPYC, Intel Xeon).", "r²SCAN+rVV10 force constants by finite differences in our DFT code, 2 runs (2 to 7 atoms): 64 to 223 s each on 8 vCPUs (AMD EPYC)."]}